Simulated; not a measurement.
{"material": "amorphous SiO₂/largely crystalline HfO₂ with an oxide layer of 75% Ta and 25% V", "family": "dipole layers between amorphous silica and largely crystalline hafnia", "design": {"dopant": "Ta", "codopant": "V", "share": 25}, "added_cations_1e14_per_cm2": {"Ta": 5.44, "V": 1.81}, "method": "Learned potentials made this structure. NEP89 quenched the two films, and PET-MAD relaxed them, and then, with every mass set to 25 u, melted the middle of the stack at 5000 K, held it at 3200 K for 4.5 ps, cooled it to 1400 K in 9 ps and then to 100 K, and relaxed it. r²SCAN at 500 eV (PAW, Γ point, dipole correction) then relaxed it for up to 12 steps, towards 0.12 eV/Å. Atoms tagged 0 stayed where the potentials put them, and those tagged 2 moved as one body. The undoped stacks' and crystalline oxides' values were calculated beforehand in the DFT code, with the same PAW files. A threshold shift is the vacuum step of a blank, which is the same stack with a layer of HfO₂, less this stack's.", "check_against_measurements": "This method missed its check: for six elements, differences between mean shifts were 0.32 V off, where 0.25 was allowed and predicting no change gives 0.44. That supports a large change's direction, and not its size. The other quantities are unchecked. No measured shift was compared for V.", "limits": "There is no silicon channel, gate metal or fixed charge, and the layer was put at the interface by hand. The potentials have no explicit long-range electrostatics. PET-MAD's energies favour large dipoles more than r²SCAN's do, so it probably exaggerates differences between layers. The slab's free faces can set its gap. The melt's height is fixed by an assumed volume for each oxide, which the added thickness mostly repeats.", "note": "This is one small glass. Its step scatters from glass to glass by 0.6 to 1.2 V, depending on the layer, so only the mean of many is a prediction. A state's shares are as the DFT code divides it among the atoms, and another division would give other shares.", "zero_of_the_shifts": "The blank only adds HfO₂ to HfO₂, which should shift nothing, yet its vacuum step lies 0.26 ± 0.05 V from that of the stack with no layer, for an unknown cause. So the zero of these shifts is unsure by about that much, and those from the blank were mostly more negative than the measured ones. This layer's mean shift is negative from the blank and positive from the stack with no layer, so the calculation doesn't show which way it moves a threshold.", "threshold_shift_of_all_cells_V": {"mean": -0.199, "standard_error": 0.051, "cells": 126, "mean_from_the_stack_with_no_layer": 0.058}, "r2SCAN": {"vacuum_step_hafnia_less_silica_eV": -1.571, "slab_gap_eV": 2.76, "highest_filled_state_shares": {"O": 0.95, "Si": 0.0, "Hf": 0.03, "Ta": 0.01, "V": 0.01}, "lowest_empty_state_shares": {"O": 0.28, "Si": 0.0, "Hf": 0.02, "Ta": 0.03, "V": 0.66}, "threshold_shift_V": -0.055, "largest_force_left_eV_per_angstrom": 0.112, "dopants": {"Ta": {"effective_coordination_number": 5.17, "oxygen_bond_angstrom": 1.948, "share_of_its_oxygens_on_Si": 0.18, "share_of_its_oxygens_on_Hf": 0.71}, "V": {"effective_coordination_number": 3.7, "oxygen_bond_angstrom": 1.695, "share_of_its_oxygens_on_Si": 0.0, "share_of_its_oxygens_on_Hf": 0.75}}, "Si_O_Si_bridges": 44, "oxygens_on_one_Si": 8, "O_O_bonds": 0}, "structure_from_the_learned_potentials": {"cell_angstrom": [10.5, 10.5, 30.0], "elements": "O Si O O O O O O O O O O O Si Si Si O O Si Si O O O O Si Si O Si Si O Si O Si O O O O Si O Si Si O O O Si O O O O O Si O O O O O O O Si O Si O Si O O Si Si Si Si O O O O Hf O O O Hf O O O Hf O O Hf O O Hf Hf O O Hf O O O O Hf O O O O Hf Hf O Hf O Hf Hf O Hf O O O Hf O O Hf O O Hf O O O Hf Hf O Hf O O O O Hf Hf O O Hf O O O O O Hf O O O O O O O O Ta O Ta O Ta O O O Ta Ta O V O O O V O Ta O O O O", "tags": "1001100011101111001100100000111001101100011111010110100111100001110011001211212221112211222111111221212222212112122211212211211122122112211122211111111111111111111111111111", "positions_angstrom": [[7.368, 8.986, 11.868], [8.002, 7.991, 6.108], [7.133, 3.147, 7.478], [7.905, 6.523, 9.539], [9.47, 7.562, 12.402], [8.863, 3.274, 5.571], [6.727, 7.056, 5.721], [1.797, 2.548, 8.558], [1.265, 6.325, 13.416], [3.83, 5.364, 12.59], [1.696, 6.369, 10.77], [3.029, 1.208, 6.644], [9.508, 10.398, 12.056], [6.128, 10.006, 12.004], [9.061, 3.554, 13.094], [2.696, 5.554, 13.756], [7.755, 9.486, 5.446], [6.931, 1.698, 5.222], [4.461, 4.6, 11.295], [2.243, 7.838, 11.146], [6.109, 5.636, 7.854], [7.339, 0.576, 7.582], [0.592, 4.299, 9.696], [2.779, 5.827, 8.459], [5.842, 5.8, 6.267], [6.678, 1.872, 8.349], [9.803, 2.257, 8.026], [6.895, 0.259, 6.023], [4.552, 8.952, 9.537], [2.364, 4.034, 14.285], [10.131, 6.368, 13.268], [10.271, 7.116, 8.239], [10.006, 3.238, 6.708], [1.511, 0.686, 12.605], [5.239, 3.225, 11.648], [5.298, 10.439, 6.026], [5.546, 5.514, 10.482], [6.647, 2.458, 11.436], [10.113, 4.796, 7.154], [2.876, 5.554, 6.86], [8.895, 7.682, 8.897], [7.029, 2.182, 9.88], [7.777, 3.354, 12.149], [5.155, 9.905, 10.702], [8.98, 8.905, 11.625], [10.07, 2.316, 12.972], [8.03, 8.326, 7.692], [3.175, 4.206, 10.398], [1.516, 6.285, 6.274], [3.042, 8.148, 12.541], [0.045, 1.137, 11.991], [4.183, 9.732, 8.191], [6.639, 1.032, 12.151], [0.881, 2.665, 6.059], [4.234, 6.1, 6.136], [9.228, 8.754, 10.03], [0.181, 9.213, 14.282], [3.136, 8.316, 9.921], [2.013, 5.146, 9.764], [3.01, 3.944, 6.666], [10.464, 6.344, 6.815], [6.355, 4.455, 5.451], [4.367, 0.51, 7.229], [9.725, 4.939, 12.615], [0.12, 1.74, 10.494], [6.297, 6.344, 9.299], [2.219, 2.569, 6.978], [7.271, 3.165, 5.866], [0.365, 2.719, 9.252], [5.629, 7.806, 9.238], [9.401, 7.14, 5.809], [5.075, 1.674, 8.132], [4.245, 4.663, 20.419], [9.205, 10.105, 24.35], [6.812, 9.875, 21.035], [10.13, 9.4, 17.046], [5.705, 8.641, 22.957], [9.284, 6.203, 20.586], [2.205, 0.864, 22.77], [2.206, 3.389, 22.959], [7.456, 0.898, 24.726], [3.531, 8.567, 19.381], [2.467, 9.097, 17.665], [2.398, 1.864, 18.977], [7.454, 7.522, 23.247], [3.954, 6.149, 24.718], [7.127, 0.382, 18.756], [4.643, 10.232, 15.099], [2.206, 10.106, 24.352], [3.956, 8.957, 24.778], [9.203, 0.858, 22.767], [5.768, 1.01, 20.652], [2.173, 4.555, 19.115], [5.413, 2.318, 18.909], [8.698, 3.668, 14.698], [8.984, 0.968, 15.655], [8.284, 5.325, 15.751], [3.956, 0.899, 24.722], [2.206, 8.639, 22.96], [9.322, 9.187, 19.76], [5.706, 6.115, 22.765], [2.356, 5.917, 20.704], [3.955, 2.274, 23.251], [9.205, 3.384, 22.962], [5.706, 4.858, 24.347], [7.452, 3.708, 24.777], [3.954, 7.525, 23.249], [0.635, 5.392, 17.988], [7.454, 8.956, 24.774], [9.802, 2.568, 16.662], [5.512, 8.513, 19.023], [0.457, 3.706, 24.777], [7.819, 4.655, 20.656], [5.706, 10.107, 24.35], [9.207, 8.636, 22.959], [0.453, 6.147, 24.727], [9.292, 2.845, 20.346], [5.795, 0.818, 16.381], [9.209, 6.108, 22.766], [2.203, 0.83, 20.672], [2.2, 6.113, 22.768], [3.956, 3.708, 24.776], [3.946, 6.904, 17.735], [0.444, 8.588, 18.647], [0.455, 7.519, 23.252], [1.259, 6.869, 16.727], [6.071, 5.574, 20.616], [4.926, 8.551, 16.202], [0.456, 8.955, 24.778], [7.455, 6.15, 24.718], [1.892, 7.091, 19.205], [2.205, 4.857, 24.35], [7.454, 2.271, 23.252], [9.468, 6.451, 14.745], [3.834, 7.272, 21.024], [0.456, 2.27, 23.251], [5.705, 3.391, 22.956], [9.825, 6.846, 18.74], [7.46, 2.122, 21.078], [0.519, 6.979, 21.242], [5.708, 0.865, 22.77], [9.206, 4.856, 24.35], [0.453, 0.896, 24.722], [0.484, 2.048, 21.132], [5.31, 9.772, 13.366], [1.584, 9.58, 20.049], [7.44, 7.285, 20.827], [3.932, 2.152, 21.086], [2.811, 9.244, 14.917], [7.549, 2.74, 17.087], [2.446, 2.784, 15.712], [9.288, 4.684, 17.272], [1.704, 9.426, 13.279], [3.654, 3.366, 17.156], [2.922, 7.703, 16.331], [9.677, 2.143, 18.582], [3.586, 1.446, 15.02], [0.987, 1.636, 15.828], [7.492, 8.985, 19.568], [3.603, 3.253, 19.057], [4.048, 10.302, 20.281], [9.424, 9.817, 15.525], [6.506, 6.095, 15.979], [10.326, 4.59, 20.001], [6.144, 5.868, 18.703], [6.517, 1.592, 17.662], [1.007, 8.815, 11.533], [5.94, 7.252, 17.378], [7.566, 8.114, 17.769], [3.331, 6.419, 14.957], [1.017, 3.868, 16.728], [8.07, 9.035, 15.216]]}, "structure_after_r2SCAN": {"cell_angstrom": [10.5, 10.5, 30.0], "elements": "O Si O O O O O O O O O O O Si Si Si O O Si Si O O O O Si Si O Si Si O Si O Si O O O O Si O Si Si O O O Si O O O O O Si O O O O O O O Si O Si O Si O O Si Si Si Si O O O O Hf O O O Hf O O O Hf O O Hf O O Hf Hf O O Hf O O O O Hf O O O O Hf Hf O Hf O Hf Hf O Hf O O O Hf O O Hf O O Hf O O O Hf Hf O Hf O O O O Hf Hf O O Hf O O O O O Hf O O O O O O O O Ta O Ta O Ta O O O Ta Ta O V O O O V O Ta O O O O", "tags": "1001100011101111001100100000111001101100011111010110100111100001110011001211212221112211222111111221212222212112122211212211211122122112211122211111111111111111111111111111", "positions_angstrom": [[7.409, 8.976, 11.887], [8.002, 7.991, 6.108], [7.133, 3.147, 7.478], [7.909, 6.526, 9.545], [9.545, 7.568, 12.396], [8.863, 3.274, 5.571], [6.727, 7.056, 5.721], [1.797, 2.548, 8.558], [1.281, 6.196, 13.391], [3.861, 5.342, 12.601], [1.677, 6.399, 10.757], [3.029, 1.208, 6.644], [9.541, 10.398, 12.062], [6.162, 9.99, 12.006], [9.031, 3.562, 13.1], [2.724, 5.491, 13.768], [7.755, 9.486, 5.446], [6.931, 1.698, 5.222], [4.464, 4.587, 11.287], [2.26, 7.844, 11.173], [6.109, 5.636, 7.854], [7.339, 0.576, 7.582], [0.588, 4.306, 9.694], [2.779, 5.827, 8.459], [5.842, 5.8, 6.267], [6.678, 1.872, 8.349], [9.803, 2.257, 8.026], [6.895, 0.259, 6.023], [4.578, 8.954, 9.535], [2.466, 3.967, 14.32], [10.156, 6.34, 13.256], [10.271, 7.116, 8.239], [10.006, 3.238, 6.708], [1.525, 0.723, 12.644], [5.213, 3.189, 11.616], [5.298, 10.439, 6.026], [5.55, 5.502, 10.476], [6.636, 2.443, 11.436], [10.113, 4.796, 7.154], [2.876, 5.554, 6.86], [8.895, 7.682, 8.897], [7.036, 2.176, 9.881], [7.733, 3.354, 12.18], [5.203, 9.903, 10.692], [9.02, 8.905, 11.627], [10.049, 2.329, 12.97], [8.03, 8.326, 7.692], [3.155, 4.224, 10.413], [1.516, 6.285, 6.274], [3.035, 8.094, 12.594], [0.063, 1.152, 12.004], [4.183, 9.732, 8.191], [6.655, 1.019, 12.156], [0.881, 2.665, 6.059], [4.234, 6.1, 6.136], [9.249, 8.754, 10.029], [0.249, 9.192, 14.298], [3.179, 8.317, 9.967], [2.004, 5.164, 9.765], [3.01, 3.944, 6.666], [10.464, 6.344, 6.815], [6.355, 4.455, 5.451], [4.367, 0.51, 7.229], [9.668, 4.947, 12.587], [0.148, 1.744, 10.502], [6.303, 6.339, 9.299], [2.219, 2.569, 6.978], [7.271, 3.165, 5.866], [0.366, 2.724, 9.253], [5.641, 7.802, 9.224], [9.401, 7.14, 5.809], [5.075, 1.674, 8.132], [4.375, 4.602, 20.51], [9.353, 10.036, 24.424], [6.903, 9.78, 21.048], [10.211, 9.351, 17.053], [5.853, 8.573, 23.03], [9.417, 6.128, 20.666], [2.353, 0.796, 22.844], [2.354, 3.321, 23.032], [7.604, 0.83, 24.799], [3.642, 8.542, 19.438], [2.599, 9.084, 17.711], [2.51, 1.819, 19.067], [7.602, 7.454, 23.32], [4.102, 6.08, 24.791], [7.284, 0.312, 18.766], [4.739, 10.18, 15.129], [2.354, 10.038, 24.425], [4.104, 8.888, 24.851], [9.351, 0.79, 22.841], [5.903, 0.938, 20.725], [2.294, 4.506, 19.21], [5.53, 2.229, 18.976], [8.713, 3.69, 14.71], [9.129, 0.975, 15.669], [8.38, 5.324, 15.795], [4.104, 0.83, 24.795], [2.354, 8.571, 23.033], [9.436, 9.162, 19.742], [5.854, 6.047, 22.838], [2.511, 5.883, 20.774], [4.103, 2.205, 23.324], [9.353, 3.316, 23.035], [5.853, 4.79, 24.42], [7.6, 3.64, 24.85], [4.102, 7.457, 23.322], [0.755, 5.348, 18.073], [7.602, 8.888, 24.847], [9.932, 2.548, 16.732], [5.604, 8.511, 18.993], [0.605, 3.637, 24.85], [7.924, 4.592, 20.736], [5.854, 10.039, 24.424], [9.355, 8.567, 23.032], [0.601, 6.078, 24.8], [9.421, 2.771, 20.418], [5.887, 0.734, 16.448], [9.357, 6.04, 22.839], [2.328, 0.768, 20.746], [2.348, 6.045, 22.841], [4.104, 3.64, 24.85], [4.018, 6.844, 17.735], [0.572, 8.535, 18.645], [0.603, 7.451, 23.325], [1.314, 6.919, 16.858], [6.192, 5.531, 20.683], [5.007, 8.482, 16.2], [0.604, 8.887, 24.852], [7.603, 6.081, 24.791], [2.029, 7.055, 19.289], [2.353, 4.789, 24.423], [7.602, 2.203, 23.325], [9.527, 6.445, 14.746], [4.004, 7.22, 21.079], [0.604, 2.202, 23.324], [5.853, 3.322, 23.03], [9.954, 6.796, 18.835], [7.595, 2.038, 21.149], [0.661, 6.893, 21.318], [5.856, 0.796, 22.843], [9.353, 4.788, 24.424], [0.601, 0.828, 24.796], [0.613, 1.994, 21.205], [5.331, 9.74, 13.362], [1.688, 9.55, 20.066], [7.58, 7.23, 20.859], [4.062, 2.101, 21.155], [2.886, 9.243, 14.949], [7.665, 2.667, 17.136], [2.578, 2.753, 15.782], [9.411, 4.66, 17.291], [1.764, 9.46, 13.308], [3.771, 3.3, 17.24], [3.003, 7.688, 16.359], [9.8, 2.106, 18.635], [3.704, 1.409, 15.077], [1.132, 1.602, 15.967], [7.616, 8.914, 19.574], [3.725, 3.197, 19.15], [4.157, 10.234, 20.4], [9.504, 9.807, 15.552], [6.568, 6.026, 16.013], [10.417, 4.518, 20.032], [6.201, 5.821, 18.771], [6.631, 1.526, 17.716], [1.067, 8.88, 11.549], [6.013, 7.178, 17.411], [7.677, 7.979, 17.804], [3.307, 6.387, 14.978], [1.147, 3.883, 16.757], [8.122, 9.062, 15.263]]}, "run_times": ["melt and quench of 2 cells with the learned potential PET-MAD, 64 runs (172 atoms): 2,149 to 5,078 s each on 4 vCPUs (AMD EPYC, Intel Xeon).", "r²SCAN relaxation, 128 runs (172 atoms): 144 to 738 s each on 16 vCPUs (AMD EPYC, Intel Xeon).", "HSE06 single point, 4 runs (172 atoms): 580 to 1,245 s each on 16 vCPUs (AMD EPYC, Intel Xeon)."]}